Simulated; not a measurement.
{"film": "amorphous In–Ga oxide (In:Ga = 2:1)", "defect": "one Cl in place of an O", "series": "Cl atoms in place of O in amorphous In–Ga oxide (In:Ga = 2:1), from site to site", "method": "Plane-wave PAW DFT in our DFT code, at the one k-point (¼, ¼, ¼) and at the film's own fixed lattice. r²SCAN found the structures, with the middle of a smooth cutoff at 330 eV in the searches and then at 540 eV. HSE06, DD-PBE0 and HISS are single points at those structures, at 510 eV. DD-PBE0 has 1/ε∞ = 0.259 of exact exchange, by the film's calculated ε∞, and HISS is a double range-separated hybrid. An even number of electrons was relaxed without spin, and then tested for a lower magnetic state in r²SCAN, but not in the hybrids. \"HSE06, relaxed\" is no single point, but has each structure converged again in HSE06. At each charge DFT relaxed starting structures about the site. Where a first round of those gave a form of the wanted sort, with an even number of electrons, a learned potential proposed more. The lowest form of that sort was taken, which needn't be the lowest in the cell. Where hops were searched, it then settled, step by step, into any lower minimum that it reaches with its charge kept, either over less than 0.2 eV or, if that minimum is no hop away, by a way no higher than its lowest hop. The film wasn't annealed about it. At +1 it's the ion Cl⁻ at the chosen O's site, or within 2.5 Å of it. At −1, r²SCAN searched for a form that traps two further electrons on metals, of which one lies within 4.2 Å of that site or of the ion. Where there is none, or the level (+1/−1) lies over the conduction edge, it's a shallow donor as far as this search shows, and any such trap is at most metastable. Its starts had the ion at or beside its site, so that form and level are for an ion that has had no time to diffuse away. Parting into a neutral vacancy and a distant ion is often lower, and is estimated apart, where both were calculated. That adds the vacancy's formation energy to that of the added ion that is its cell's lowest in r²SCAN, with no interaction or barrier. Charge 0 wasn't searched, since all three traps of one electron that we tested gave it to the band in a larger cell. A formation energy has the Fermi level at the same method's conduction edge, counts Cl from ½Cl₂ and O from ½O₂ at rest, and has Kumagai and Oba's correction for a charge's images. A level (q/q′) is the Fermi level at which those charges' lowest forms tie. Unless they say otherwise, levels are counted from the same method's conduction edge in the perfect cell, with its atoms at rest, so a positive one is in the band. The valence edge is that cell's highest filled level, and a level under it means that the holes would rather be in the band. Two charges' forms may lie at different places, and what is calculated from both then includes the energy of that move. The edges are from a 2×2×2 mesh through Γ. Electrons that spread over more than a quarter of the atoms are the band's, and give no value. Atoms' charges and spins, lengths and harmonic wavenumbers are r²SCAN's, the last with all but the defect's own atoms held. A free energy adds the ideal gases, those atoms' modes and an O₂'s spin states, less the chosen O's three modes for each O of the film that those atoms include or replace, and no other change in the film's vibrations or edges. To see whether the glass itself had relaxed, each of r²SCAN's forms was undone and relaxed, which can miss a gain. A form one hop away wasn't, and may include one. It's the end of a hop that was recorded, and others may end lower. In, Ga and Zn count as bonded to O, F or N within 2.65, 2.35 and 2.5 Å, and to Cl within 0.35 more. Two anions are bonded within 2.1 Å, or 2.3 with Cl. A metal's count of O leaves out an added O₂. Its bond to O is broken or made if it passes that length by 0.15 Å on both sides. Coordinates are in Å from the middle of the defect's anions, or from the O that has most of a lone hole, as are a form's distances to the chosen site and to other forms. The film's change leaves out any atom that is added or taken out, with its bonds.", "film's_making": "The film is modelled by 8 cubic, periodic and stoichiometric cells of 180 atoms, with no surface and no hydrogen of their own. A learned potential cooled each from a melt, at 10 K/ps from 1,900 to 700 K, at no pressure. r²SCAN relaxed the cells to zero pressure, though a cube keeps a shear stress of about 1 GPa, and aged them: it put a vacancy (neutral, and +2) or a proton at each O, or a hydride beside each metal atom, relaxed, undid that and relaxed again, and kept any form that was over 0.04 eV lower with no O–O or metal–metal bond. A wider search can still find lower ones. A sputtered or ALD film isn't made so, and its structure may differ.", "known_errors": "At 30 sites of ten such defects in three compositions, r²SCAN's search was repeated with up to twice the starts and other random shakes. Of their 55 forms, 51 kept their energy within 0.05 eV. The other four differed by 0.3 to 0.5 eV (20 to 35% of r²SCAN's mean gap), two each way, so a search can miss a lower form. The two that fell were among the five traps beside F or Cl, so the level (+1/−1) may well be too high, there by 0.15 eV. In cells four times as large, relaxed again in r²SCAN at the lower cutoff and with no new search, 55 formation energies moved by 0.13 eV, and 39 levels by 0.12 (root mean squares; both about 9% of that gap). Those of charged added O, of two holes and of two trapped electrons moved by up to 0.5. At the same structures, 16 r²SCAN levels differed in VASP by 0.04 eV, and 47 formation energies by 0.08 (root mean squares; 3 and 6% of that gap). At 15 sites this defect's formation energy at +1 was higher there, by 0.13 eV (9%) on average, for a reason that we haven't traced. From each method's conduction edge, 27 two-electron levels of added O, and of N, F or Cl in an O's place, lay on average 0.60 eV higher in r²SCAN than in the RPA with G₀W₀'s edge, and 0.42 higher in HSE06 (20 and 14% of G₀W₀'s gap). DD-PBE0's and HISS's differed from the RPA's by 2 and 4% of it (root mean squares).", "lab_check": "No energy or level of this defect in an amorphous film was compared with a measurement, so those and their trends with composition are unchecked. In crystals, the enthalpies of making ZnCl₂, GaCl₃ and InCl₃ from their metals' oxides and Cl₂, with O₂ given off, were compared with measured ones, at 298 K and with r²SCAN's harmonic modes. HSE06's were 0.06 eV off for each Cl (a root mean square; 25% of these small enthalpies), within our bar of 0.2 eV, r²SCAN's 28%, DD-PBE0's 24% and HISS's 9%. HSE06's changes between metals were off by 12% of the measured changes, within our bar of 50%. None has dispersion, which would lower these open crystals, so errors may cancel there. HSE06's gap of amorphous InGaZnO₄ is 21% under measured ones, and DD-PBE0's and HISS's are 8 to 9% over.", "cell": {"atoms": "In48 Ga24 O108", "side_Å": 13.19, "film's_density_g/cm³": 6.44}, "site": "cell 4, site 80 (In2Ga), an O that was chosen at random, apart from its cell's others", "that_O_in_the_perfect_film": {"its_metals_(and_how_many_O_each_has)": "Ga at 1.85 Å (4 O), In at 2.07 Å (6 O), In at 2.11 Å (6 O)", "Bader_charge_e": -1.3, "electron's_potential_energy_over_the_mean_at_O_eV": 0.09, "atoms_within_3.5_Å_of_it_xyz": "O 0.00 0.00 0.00; Ga 0.10 1.61 -0.91; In 1.71 -0.93 0.71; In -1.66 0.19 1.29; O -1.56 2.19 -0.14; O 0.69 -2.81 0.60; O 1.32 2.68 0.09; O 2.87 0.10 -0.86; O -2.84 -1.16 0.18; O 2.33 0.89 1.89; O 0.33 1.58 -2.72; O -0.64 1.14 2.91; O -1.39 -1.70 2.46; In -1.68 -2.85 0.65"}, "cell's_gap_eV": {"r²SCAN": 1.5, "HSE06": 2.51, "DD-PBE0": 3.29, "HISS": 3.47, "HSE06, relaxed": 2.59}, "calculated_static_permittivity_in_the_correction": 14.8, "charges": [{"charge": "+1", "starting_structures": "23", "it_is": "a chloride ion", "its_anions": [{"atom": "Cl", "its_metals_(and_how_many_O_each_has)": "Ga at 2.35 Å (3 O), In at 2.57 Å (5 O), In at 2.68 Å (5 O)", "Bader_charge_e": -0.63}], "from_the_chosen_site_Å": 0.77, "film's_change": {"furthest_move": "Ga by 0.40 Å"}, "atoms_within_3.5_Å_xyz": "Cl 0.00 0.00 0.00; Ga 0.13 2.31 -0.40; In 1.98 -0.67 1.49; In -1.74 0.53 1.97; O 0.85 -2.46 1.33; O -1.48 2.54 0.53; O 3.00 0.39 -0.12; O 0.38 2.15 -2.17; O -2.85 -0.83 0.86; O -2.41 0.85 -1.98; In -2.86 -1.12 -1.19; In -1.65 -2.53 1.38; O 1.68 -2.48 -1.44; O 1.41 3.03 0.73; O -1.72 -2.92 -0.73", "its_own_atoms'_wavenumbers_cm⁻¹": [275, 222, 176], "formation_energy_eV": {"r²SCAN": 1.62, "HSE06": 1.85, "DD-PBE0": 2.18, "HISS": 2.29, "HSE06, relaxed": 1.91}, "of_which_the_images'_correction_in_r²SCAN_eV": 0.11, "to_add_for_a_free_energy_eV": {"against": "1 bar of Cl₂ and 0.2 bar of O₂", "100 °C": -0.04, "250 °C": -0.06}}, {"charge": "−1", "starting_structures": "43, of which 33 shared their charge with a band, or had no bond to hold it", "it_is": "a chloride ion, with two electrons trapped near it", "its_anions": [{"atom": "Cl", "its_metals_(and_how_many_O_each_has)": "Ga at 2.34 Å (3 O), In at 2.54 Å (5 O), In at 2.58 Å (5 O)", "Bader_charge_e": -0.64}], "trapped_electrons": {"of_the_highest_filled_level": "In with 4 O has 18% (and gains 0.62 e), In with 5 O has 16% (and gains 0.52 e)", "closest_of_those_metals": "In–In at 2.95 Å, against 3.77 in the perfect film"}, "from_the_chosen_site_Å": 0.56, "film's_change": {"furthest_move": "O by 2.54 Å", "move_over_0.5_Å": "3 O and 1 In", "bonds_broken": "5 In–O", "bonds_made": "1 In–O and 1 Ga–O"}, "atoms_within_3.5_Å_xyz": "Cl 0.00 0.00 0.00; Ga 0.07 2.26 -0.59; In 2.04 -0.73 1.33; In -1.82 0.36 1.80; O 0.97 -2.53 1.11; O -1.53 2.53 0.31; O -1.08 -1.16 -2.56; O 0.33 1.92 -2.34; O 3.02 0.33 -0.25; O -2.94 -0.93 0.60; In -1.66 -2.67 0.96; O 1.38 2.97 0.50; In -2.87 -0.97 -1.49; O 1.75 -2.48 -1.65; In -0.29 -3.09 -1.62", "its_own_atoms'_wavenumbers_cm⁻¹": [282, 235, 200], "trapped_electrons'_Kohn–Sham_level_from_the_conduction_edge_eV": {"r²SCAN": -0.43, "HSE06": -0.98, "DD-PBE0": -1.7, "HISS": -1.54, "HSE06, relaxed": -1.11}, "formation_energy_eV": {"r²SCAN": 5.27, "HSE06": 4.99, "DD-PBE0": 4.65, "HISS": 4.78, "HSE06, relaxed": 4.89}, "of_which_the_images'_correction_in_r²SCAN_eV": 0.06, "to_add_for_a_free_energy_eV": {"against": "1 bar of Cl₂ and 0.2 bar of O₂", "100 °C": -0.03}}], "between_the_charges'_forms_in_r²SCAN_Å": {"+1 and −1": 0.2}, "levels_from_the_conduction_edge_eV": {"(+1/−1)": {"r²SCAN": 1.83, "HSE06": 1.57, "DD-PBE0": 1.24, "HISS": 1.24, "HSE06, relaxed": 1.49}}, "stablest_of_these_charges_at_the_conduction_edge,_before_any_hop": {"r²SCAN": "+1", "HSE06": "+1", "DD-PBE0": "+1", "HISS": "+1", "HSE06, relaxed": "+1"}, "those_methods_agree_on_it": true, "notes": ["At charge −1, in r²SCAN, the highest filled level lies within 0.55 eV of the conduction edge, so in a larger cell the band may take its electrons.", "In r²SCAN, HSE06, DD-PBE0, HISS and relaxed HSE06 it's a shallow donor here, unless the ion can leave its site behind, and this form at −1 is at most metastable."], "note_on_the_runs": "A run of rough relaxations has up to four, with the time of all and the steps of the longest.", "run_times": ["rough r²SCAN relaxations of a search, in our DFT code, 28 runs (180 atoms): 135 to 4,464 s each on 4 vCPUs (AMD EPYC, Intel Xeon).", "relaxations with a learned potential, and not DFT (180 atoms): 8 s on one shared H100.", "r²SCAN relaxation and single point, in our DFT code, 2 runs (180 atoms): 671 to 769 s each on 8 vCPUs (Intel Xeon).", "single points in HSE06, DD-PBE0, HISS, with the search for lower states, in our DFT code, 2 runs (180 atoms): 45 to 66 s each on one H100.", "HSE06 relaxation and single point, in our DFT code, 2 runs (180 atoms): 25 to 27 s each on one H100.", "r²SCAN force constants by finite differences, in our DFT code, 3 runs (180 atoms): 190 to 445 s each on 8 vCPUs (AMD EPYC, Intel Xeon).", "the molecule Cl₂ in each method, with its modes, in our DFT code (2 atoms): 129 s on 8 vCPUs (AMD EPYC).", "the molecule O₂ in each method, in our DFT code (2 atoms): 82 s on one H200.", "rough r²SCAN relaxations of a search, in our DFT code (180 atoms): 8 s on one H200.", "r²SCAN relaxation and single point, in our DFT code (180 atoms): 13 s on one H200.", "single points in HSE06, DD-PBE0, HISS, with the search for lower states, in our DFT code (180 atoms): 53 s on one H200.", "HSE06 relaxation and single point, in our DFT code (180 atoms): 27 s on one H200.", "single points in r²SCAN, HSE06, DD-PBE0, HISS, with the search for lower states, in our DFT code (180 atoms): 131 s on one H200.", "single points in HSE06, with the search for lower states, in our DFT code (180 atoms): 43 s on one H200."]}